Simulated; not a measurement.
{"formula": "LaYSe3", "space_group": "Pmmn", "property": "electric field gradients and quadrupole couplings", "method": {"name": "r²SCAN+rVV10", "program": "dft", "known_error": "In our tests on 74 crystals, 83 quadrupole couplings of various elements lay typically 10% from the measured ones, and within 25% four times in five, though small ones can be far off."}, "notes": ["The gradients are for atoms at rest. Vzz is the tensor's principal value of largest size. A coupling is the size of eQVzz/h, for the isotope's tabulated quadrupole moment Q (Stone, IAEA, INDC(NDS)-0833, 2021). A site's number counts its element's sites in the structure's order."], "caution": "The crystal's structure or ground state is in some doubt; see the notes after the results.", "values": {"sites": {"La": {"Vzz_1e21_V_per_m2": 11.0, "asymmetry": 0.66, "Vzz_axis": "along b", "isotope": "139La", "quadrupole_coupling_size_MHz": 54.7, "highest_NQR_line_MHz": 11.2}, "Y": {"Vzz_1e21_V_per_m2": 1.84, "asymmetry": 0.34}, "Se1": {"Vzz_1e21_V_per_m2": -8.16, "asymmetry": 0.74}, "Se2": {"Vzz_1e21_V_per_m2": -6.06, "asymmetry": 0.78}}}, "structure": {"origin_choice": 2, "cell": {"a": 4.176, "b": 7.03, "c": 9.131}, "sites": [["La", "2a", 0.25, 0.25, 0.1503], ["Y", "2b", 0.25, 0.75, 0.3992], ["Se", "2b", 0.25, 0.75, 0.0737], ["Se", "4e", 0.25, 0.5179, 0.6638]], "relaxed_in": "r²SCAN+rVV10", "starting_structure": "a calculated one from the Alexandria database"}, "ground_state": {"method": "r²SCAN+rVV10", "program": "dft", "energy_above_hull_meV_per_atom": 51, "magnetic_order": "none"}, "notes_on_the_results": {"notes": ["The remaining notes are on the crystal's structure and ground state.", "Another structure of this formula, one from Alexandria in space group Pnma, lies 49 meV per atom below the crystal.", "At its size, the gap in r²SCAN+rVV10 is typically 20 to 40% too narrow, by our tests, and can be under half the real one."]}, "run_times": {"this_property": ["r²SCAN+rVV10 single point with electric field gradients (10 atoms, 144 k-points): 22 s on 4 vCPUs (AMD EPYC)."]}}